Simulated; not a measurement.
{"material": "amorphous SiO₂/largely crystalline HfO₂ with an oxide layer of 75% Nd and 25% In", "family": "dipole layers between amorphous silica and largely crystalline hafnia", "design": {"dopant": "In", "codopant": "Nd", "share": 75}, "added_cations_1e14_per_cm2": {"In": 1.81, "Nd": 5.44}, "method": "Learned potentials made this structure. NEP89 quenched the two films, and PET-MAD relaxed them, and then, with every mass set to 25 u, melted the middle of the stack at 5000 K, held it at 3200 K for 4.5 ps, cooled it to 1400 K in 9 ps and then to 100 K, and relaxed it. r²SCAN in our DFT code at 500 eV (PAW, Γ point, dipole correction) then relaxed it for up to 12 steps, towards 0.12 eV/Å. Atoms tagged 0 stayed where the potentials put them, and those tagged 2 moved as one body. The undoped stacks' and crystalline oxides' values were calculated beforehand in our DFT code, with the same PAW files. A threshold shift is the vacuum step of a blank, which is the same stack with a layer of HfO₂, less this stack's. The learned potential is poor for open 4f shells, so it melted La in place of Nd, and only the DFT relaxation tells the two apart. There Nd is trivalent, with its 4f electrons held in the core, so their levels are left out of the gap.", "check_against_measurements": "This method missed its check: for six elements, differences between mean shifts were 0.32 V off, where 0.25 was allowed and predicting no change gives 0.44. That supports a large change's direction, and not its size. The other quantities are unchecked. No measured shift was compared for In. No measured shift was compared for Nd.", "limits": "There is no silicon channel, gate metal or fixed charge, and the layer was put at the interface by hand. The potentials have no explicit long-range electrostatics. PET-MAD's energies favour large dipoles more than r²SCAN's do, so it probably exaggerates differences between layers. The slab's free faces can set its gap. The melt's height is fixed by an assumed volume for each oxide, which the added thickness mostly repeats.", "note": "This is one small glass. Its step scatters from glass to glass by 0.6 to 1.2 V, depending on the layer, so only the mean of many is a prediction. A state's shares are as our DFT code divides it among the atoms, and another division would give other shares.", "caution": "Some of these results are doubtful; see the notes after them.", "zero_of_the_shifts": "The blank only adds HfO₂ to HfO₂, which should shift nothing, yet its vacuum step lies 0.26 ± 0.05 V from that of the stack with no layer, for an unknown cause. So the zero of these shifts is unsure by about that much, and those from the blank were mostly more negative than the measured ones.", "threshold_shift_of_all_cells_V": {"mean": -0.506, "standard_error": 0.07, "cells": 128, "mean_from_the_stack_with_no_layer": -0.242}, "r2SCAN": {"vacuum_step_hafnia_less_silica_eV": -2.361, "slab_gap_eV": 3.477, "highest_filled_state_shares": {"Si": 0.03, "O": 0.95, "Hf": 0.0, "Nd": 0.01, "In": 0.0}, "lowest_empty_state_shares": {"Si": 0.0, "O": 0.44, "Hf": 0.47, "Nd": 0.07, "In": 0.02}, "threshold_shift_V": 1.095, "largest_force_left_eV_per_angstrom": 0.423, "dopants": {"In": {"effective_coordination_number": 5.03, "oxygen_bond_angstrom": 2.141, "share_of_its_oxygens_on_Si": 0.5, "share_of_its_oxygens_on_Hf": 0.6}, "Nd": {"effective_coordination_number": 5.91, "oxygen_bond_angstrom": 2.423, "share_of_its_oxygens_on_Si": 0.44, "share_of_its_oxygens_on_Hf": 0.56}}, "Si_O_Si_bridges": 41, "oxygens_on_one_Si": 14, "O_O_bonds": 0}, "structure_from_the_learned_potentials": {"cell_angstrom": [10.5, 10.5, 29.0], "elements": "Si O Si O O O O O O Si O O Si O O O Si O O O Si O O O Si O O O O O Si O Si Si Si Si Si Si O O O O O Si Si O O O Si O O Si O Si Si O O Si O Si O O O O Si O O O O O Si O O O O Hf O O O O Hf O O Hf O Hf Hf O O O O O Hf O Hf O Hf O Hf Hf Hf O Hf O Hf O Hf O Hf O O Hf O O Hf O Hf O O O O O O Hf Hf Hf Hf O O O O Hf O O O O O O O O O Hf O O O O Nd Nd Nd O Nd O In O O O Nd O In O Nd O O O", "tags": "11010110011110111000000011111010111100011100100100101001100110111001000112222112122212121111211211121212221122211211221112111221122222221111221211111111111111111111", "positions_angstrom": [[8.556, 5.795, 11.482], [6.264, 5.078, 14.934], [9.562, 9.841, 6.359], [0.116, 8.94, 12.13], [8.583, 8.67, 5.751], [9.665, 4.915, 10.67], [10.161, 2.644, 11.746], [3.155, 3.699, 7.914], [9.185, 4.072, 5.654], [2.898, 5.503, 11.332], [3.042, 0.922, 9.567], [8.053, 2.022, 10.147], [7.855, 8.09, 9.552], [2.905, 9.26, 7.647], [4.214, 9.109, 9.832], [5.74, 3.206, 9.842], [2.924, 9.884, 9.176], [1.441, 1.63, 7.35], [7.373, 2.01, 5.834], [2.531, 6.176, 7.364], [7.741, 3.559, 6.285], [5.068, 5.57, 7.644], [2.299, 7.861, 5.424], [6.284, 1.317, 8.105], [9.084, 1.473, 11.267], [1.092, 3.103, 9.606], [9.442, 8.497, 9.692], [6.751, 7.9, 13.955], [7.376, 10.109, 15.386], [8.574, 0.166, 7.376], [5.228, 8.278, 13.633], [7.752, 3.458, 7.941], [5.427, 9.484, 10.86], [6.939, 2.536, 9.051], [7.198, 4.202, 13.796], [7.705, 8.59, 15.048], [7.122, 0.737, 6.849], [2.515, 6.272, 5.746], [0.587, 4.054, 7.37], [5.243, 0.412, 11.543], [1.625, 4.486, 11.615], [3.395, 5.432, 9.783], [2.121, 0.061, 5.446], [1.067, 1.28, 5.781], [10.173, 7.855, 13.319], [4.037, 5.784, 5.27], [10.129, 0.573, 5.447], [1.572, 9.268, 10.025], [3.575, 5.255, 8.198], [0.416, 9.106, 6.871], [7.482, 4.986, 12.388], [7.108, 8.424, 6.45], [2.444, 6.98, 11.682], [5.492, 5.781, 6.084], [1.964, 9.177, 6.321], [9.372, 6.698, 12.581], [5.118, 8.337, 12.006], [1.657, 3.068, 8.086], [7.347, 8.009, 8.009], [0.356, 3.816, 10.871], [7.763, 6.689, 10.382], [6.373, 9.893, 6.291], [4.069, 7.218, 14.004], [4.08, 4.794, 12.196], [0.017, 9.391, 10.499], [0.985, 2.749, 5.072], [1.237, 5.369, 5.198], [8.523, 0.875, 12.64], [6.233, 7.219, 5.818], [6.572, 4.59, 5.758], [0.334, 4.105, 5.769], [4.649, 9.67, 14.191], [7.689, 2.113, 20.175], [2.377, 8.209, 22.108], [0.614, 3.275, 23.923], [4.126, 7.095, 22.394], [5.871, 5.689, 21.909], [7.6, 7.517, 16.28], [9.738, 0.486, 17.193], [7.63, 0.468, 23.86], [5.984, 5.908, 17.075], [4.122, 3.279, 23.921], [0.62, 0.466, 23.866], [4.119, 1.844, 22.396], [1.267, 0.651, 15.337], [0.626, 7.092, 22.401], [8.134, 1.299, 18.25], [7.618, 3.278, 23.919], [6.037, 1.167, 18.14], [8.664, 3.901, 14.453], [7.98, 5.112, 17.505], [4.118, 1.609, 20.166], [9.368, 4.428, 23.496], [0.646, 7.174, 20.363], [4.545, 2.702, 18.41], [2.364, 0.432, 21.911], [1.042, 10.077, 17.122], [4.036, 2.399, 16.482], [9.791, 8.692, 19.742], [2.368, 4.427, 23.496], [3.627, 7.674, 18.14], [5.87, 2.96, 22.101], [0.911, 2.898, 18.607], [4.118, 5.719, 23.862], [0.616, 1.842, 22.394], [4.132, 8.527, 23.923], [9.196, 3.882, 16.384], [3.415, 2.053, 13.821], [5.871, 4.429, 23.49], [7.625, 8.528, 23.921], [5.876, 8.212, 22.099], [2.362, 2.494, 15.391], [0.581, 3.104, 16.464], [9.369, 5.688, 21.915], [2.006, 5.644, 19.812], [5.67, 7.534, 18.209], [9.379, 9.68, 23.492], [9.379, 8.21, 22.107], [10.262, 5.761, 16.302], [3.72, 9.532, 19.035], [8.599, 7.031, 19.409], [0.63, 8.525, 23.928], [2.319, 8.539, 16.664], [9.086, 6.88, 17.432], [2.432, 0.401, 19.854], [7.621, 1.844, 22.39], [5.878, 9.677, 23.491], [2.756, 3.782, 18.921], [5.596, 4.341, 18.293], [5.873, 0.435, 21.909], [7.617, 5.72, 23.868], [7.626, 7.095, 22.395], [4.122, 0.468, 23.864], [2.367, 2.956, 22.111], [9.374, 0.435, 21.904], [2.362, 5.684, 21.913], [3.664, 6.891, 20.051], [9.235, 8.646, 14.426], [0.298, 4.534, 19.645], [2.454, 4.578, 15.038], [0.62, 5.717, 23.873], [2.377, 9.678, 23.496], [2.006, 6.38, 18.008], [9.368, 2.962, 22.102], [4.148, 6.273, 16.508], [0.855, 1.769, 20.251], [9.325, 0.965, 14.762], [5.903, 9.879, 19.709], [8.426, 4.362, 19.969], [6.271, 2.926, 13.516], [2.605, 8.856, 12.666], [10.044, 0.406, 10.484], [1.792, 6.469, 15.882], [10.177, 8.46, 17.69], [7.929, 2.221, 16.322], [1.048, 7.548, 14.106], [5.527, 1.234, 14.835], [2.105, 1.202, 17.969], [4.26, 5.155, 14.214], [6.908, 9.193, 10.266], [4.142, 2.367, 11.121], [0.955, 9.711, 19.309], [9.33, 2.975, 18.339], [8.211, 9.935, 19.281]]}, "structure_after_r2SCAN": {"cell_angstrom": [10.5, 10.5, 29.0], "elements": "Si O Si O O O O O O Si O O Si O O O Si O O O Si O O O Si O O O O O Si O Si Si Si Si Si Si O O O O O Si Si O O O Si O O Si O Si Si O O Si O Si O O O O Si O O O O O Si O O O O Hf O O O O Hf O O Hf O Hf Hf O O O O O Hf O Hf O Hf O Hf Hf Hf O Hf O Hf O Hf O Hf O O Hf O O Hf O Hf O O O O O O Hf Hf Hf Hf O O O O Hf O O O O O O O O O Hf O O O O Nd Nd Nd O Nd O In O O O Nd O In O Nd O O O", "tags": "11010110011110111000000011111010111100011100100100101001100110111001000112222112122212121111211211121212221122211211221112111221122222221111221211111111111111111111", "positions_angstrom": [[8.563, 5.669, 11.171], [6.6, 4.917, 14.652], [9.562, 9.841, 6.359], [0.292, 8.787, 12.064], [8.583, 8.67, 5.751], [9.551, 4.706, 10.332], [10.118, 2.583, 11.694], [3.155, 3.699, 7.914], [9.185, 4.072, 5.654], [2.786, 5.519, 11.277], [3.139, 0.945, 9.485], [8.079, 1.94, 10.052], [7.954, 8.124, 9.492], [2.905, 9.26, 7.647], [4.367, 9.193, 9.75], [5.794, 3.218, 9.854], [3.012, 9.895, 9.151], [1.441, 1.63, 7.35], [7.373, 2.01, 5.834], [2.531, 6.176, 7.364], [7.741, 3.559, 6.285], [5.068, 5.57, 7.644], [2.299, 7.861, 5.424], [6.284, 1.317, 8.105], [9.022, 1.423, 11.232], [1.158, 3.028, 9.624], [9.556, 8.471, 9.629], [6.962, 7.549, 13.755], [7.626, 9.663, 15.241], [8.574, 0.166, 7.376], [5.43, 7.904, 13.442], [7.752, 3.458, 7.941], [5.549, 9.426, 10.827], [6.945, 2.53, 9.026], [7.279, 4.067, 13.4], [7.954, 8.151, 14.869], [7.122, 0.737, 6.849], [2.515, 6.272, 5.746], [0.587, 4.054, 7.37], [5.455, 0.315, 11.646], [1.381, 4.663, 11.543], [3.303, 5.484, 9.742], [2.121, 0.061, 5.446], [1.067, 1.28, 5.781], [10.357, 7.528, 13.036], [4.037, 5.784, 5.27], [10.129, 0.573, 5.447], [1.662, 9.324, 9.966], [3.575, 5.255, 8.198], [0.416, 9.106, 6.871], [7.428, 4.918, 12.037], [7.108, 8.424, 6.45], [2.539, 7.021, 11.69], [5.492, 5.781, 6.084], [1.964, 9.177, 6.321], [9.492, 6.459, 12.259], [5.268, 8.174, 11.855], [1.657, 3.068, 8.086], [7.347, 8.009, 8.009], [0.294, 3.757, 10.786], [7.8, 6.68, 10.198], [6.373, 9.893, 6.291], [4.324, 6.795, 13.807], [3.869, 4.539, 12.01], [0.141, 9.332, 10.473], [0.985, 2.749, 5.072], [1.237, 5.369, 5.198], [8.268, 0.882, 12.568], [6.233, 7.219, 5.818], [6.572, 4.59, 5.758], [0.334, 4.105, 5.769], [4.884, 9.273, 14.118], [8.038, 1.498, 19.472], [2.731, 7.591, 21.331], [0.968, 2.658, 23.146], [4.48, 6.478, 21.618], [6.226, 5.071, 21.132], [8.064, 6.969, 15.986], [10.087, -0.088, 16.591], [7.984, -0.149, 23.083], [6.416, 5.465, 16.677], [4.476, 2.662, 23.144], [0.974, -0.151, 23.089], [4.474, 1.227, 21.62], [1.557, -0.198, 14.629], [0.98, 6.475, 21.624], [8.391, 0.686, 17.526], [7.972, 2.661, 23.142], [6.333, 0.632, 17.544], [8.735, 3.625, 13.874], [8.345, 4.516, 16.969], [4.426, 1.11, 19.44], [9.722, 3.81, 22.719], [0.968, 6.6, 19.61], [4.947, 2.2, 17.715], [2.718, -0.186, 21.134], [1.34, 9.401, 16.5], [4.549, 1.873, 15.772], [10.073, 8.218, 19.16], [2.722, 3.81, 22.719], [3.932, 7.146, 17.469], [6.224, 2.342, 21.324], [1.145, 2.31, 17.813], [4.472, 5.102, 23.086], [0.97, 1.224, 21.617], [4.486, 7.91, 23.146], [9.442, 3.318, 15.683], [3.479, 1.392, 13.226], [6.225, 3.812, 22.713], [7.98, 7.91, 23.144], [6.23, 7.594, 21.323], [2.724, 1.847, 14.906], [0.738, 2.324, 15.603], [9.723, 5.07, 21.138], [2.318, 5.028, 19.044], [5.983, 7.199, 17.643], [9.733, 9.063, 22.715], [9.734, 7.592, 21.331], [10.598, 5.073, 15.716], [3.993, 8.999, 18.374], [8.844, 6.492, 18.912], [0.985, 7.907, 23.152], [2.709, 8.006, 15.96], [9.588, 6.182, 17.024], [2.779, -0.081, 19.084], [7.975, 1.226, 21.613], [6.233, 9.06, 22.714], [3.018, 3.212, 18.099], [6.052, 3.797, 17.852], [6.227, -0.182, 21.132], [7.971, 5.103, 23.091], [7.98, 6.477, 21.618], [4.477, -0.149, 23.088], [2.721, 2.338, 21.334], [9.728, -0.183, 21.128], [2.716, 5.066, 21.136], [3.988, 6.264, 19.317], [9.425, 8.323, 14.148], [0.532, 4.044, 18.715], [2.79, 3.917, 14.689], [0.974, 5.099, 23.096], [2.731, 9.06, 22.72], [2.225, 5.926, 17.334], [9.722, 2.345, 21.326], [4.535, 5.606, 16.154], [1.179, 1.265, 19.481], [9.704, 0.309, 14.315], [6.198, 9.284, 18.962], [8.711, 3.719, 19.263], [6.072, 3.006, 13.184], [2.758, 8.762, 13.067], [10.048, 0.3, 10.65], [2.044, 5.815, 15.273], [10.515, 7.876, 17.108], [8.211, 1.659, 15.595], [1.134, 7.128, 13.915], [6.069, 0.788, 13.956], [2.416, 0.656, 17.14], [4.577, 4.676, 13.923], [7.065, 9.231, 10.266], [4.176, 2.266, 11.011], [1.252, 9.209, 18.689], [9.597, 2.35, 17.629], [8.494, 9.356, 18.583]]}, "notes_on_the_results": {"known_limit": "Where our DFT code holds a lanthanide's 4f shell in the core, it uses pslibrary's PAW files with an added f projector. That projector was set by agreement with VASP, so a repeat in VASP isn't wholly independent. "}, "run_times": ["melt and quench of 2 cells with the learned potential PET-MAD, 64 runs (164 atoms): 2,383 to 6,488 s each on 4 vCPUs (AMD EPYC, Intel Xeon).", "r²SCAN relaxation in our DFT code, 128 runs (164 atoms): 178 to 1,226 s each on 16 vCPUs (AMD EPYC, Intel Xeon).", "HSE06 single point in our DFT code, 4 runs (164 atoms): 500 to 1,017 s each on 16 vCPUs (AMD EPYC, Intel Xeon)."]}